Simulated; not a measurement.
{"material": "amorphous Ge₂₅In₁₆Sb₁₁Se₄₈", "nominal_atomic_percent": {"Ge": 25.0, "In": 16.0, "Sb": 11.0, "Se": 48.0}, "how_its_cells_were_made": "A learned potential (a NEP) cooled 6 melts of about 100 atoms (starting temperature 1200 K) at 0.7 K/ps, under 0.3 GPa, and another, PET-MAD, annealed them. VASP, in r²SCAN+rVV10 without spin, then relaxed each glass's atoms and volume at 0 K. The melts were cooled under a load, which was chosen to bring six trial glasses near their measured densities. So fast a quench leaves more disorder than a real glass has, and the composition may really crystallise or unmix.", "cell": "Number 1 of 6. One cell's values scatter about the glass's.", "atoms_in_the_cell": {"Ge": 24, "In": 15, "Sb": 11, "Se": 46}, "structure": {"method": "A learned potential's quench, last relaxed in r²SCAN+rVV10 by our DFT code.", "cubic_cell_side_angstrom": 13.719, "positions_angstrom": {"Ge": [[12.13, 6.85, 11.44], [3.05, 12.1, 5.83], [2.22, 9.1, 2.85], [13.5, 13.55, 11.62], [6.51, 3.84, 10.94], [6.22, 10.92, 6.47], [1.43, 13.19, 4.15], [3.63, 4.62, 0.03], [8.82, 0.85, 11.12], [11.22, 6.51, 0.14], [1.07, 0.76, 7.8], [9.03, 5.63, 0.86], [9.78, 4.39, 2.93], [5.76, 4.66, 3.47], [6.42, 1.35, 10.98], [13.22, 6.22, 8.38], [0.34, 2.84, 4.42], [7.5, 2.07, 7.66], [11.84, 4.52, 4.55], [7.37, 2.23, 5.01], [10.17, 9.04, 5.26], [13.27, 9.36, 0.61], [8.85, 11.13, 4.42], [12.11, 10.64, 4.36]], "In": [[1.23, 3.23, 11.41], [9.02, 9.05, 9.45], [13.26, 10.11, 9.64], [2.62, 5.88, 5.05], [8.28, 5.47, 12.0], [12.54, 2.7, 8.32], [2.69, 13.04, 11.19], [11.21, 0.46, 4.2], [2.84, 4.64, 8.77], [5.95, 13.37, 3.2], [3.19, 8.49, 7.85], [5.29, 7.2, 0.66], [11.61, 1.9, 0.42], [10.35, 12.46, 7.68], [7.17, 1.35, 1.11]], "Sb": [[9.37, 5.43, 7.75], [9.22, 9.03, 13.68], [4.26, 10.2, 0.41], [6.08, 11.46, 12.33], [5.39, 11.56, 9.1], [8.26, 11.77, 0.41], [2.17, 12.21, 0.53], [5.07, 0.34, 12.99], [13.67, 5.97, 2.62], [9.91, 12.21, 11.72], [3.04, 8.59, 12.03]], "Se": [[4.24, 6.15, 7.13], [4.02, 9.8, 5.71], [3.28, 13.62, 2.44], [4.93, 3.0, 4.9], [4.47, 5.01, 11.28], [12.65, 4.54, 0.5], [7.6, 8.19, 11.75], [6.77, 4.19, 8.57], [6.0, 3.93, 1.17], [7.99, 7.63, 1.82], [10.96, 2.63, 5.87], [10.82, 9.81, 7.49], [5.79, 0.76, 8.73], [11.9, 12.87, 13.42], [11.72, 7.97, 2.07], [12.59, 12.6, 5.89], [7.97, 4.77, 4.56], [8.82, 13.25, 5.63], [8.13, 11.54, 9.37], [12.6, 2.12, 11.45], [0.84, 4.68, 6.92], [0.93, 7.84, 4.58], [1.27, 10.43, 11.62], [7.89, 7.51, 7.71], [9.62, 1.47, 8.86], [10.38, 5.27, 10.29], [2.3, 12.24, 8.13], [2.64, 2.07, 9.42], [11.44, 6.35, 6.11], [12.57, 12.65, 9.47], [1.49, 7.64, 0.8], [0.57, 8.55, 7.81], [4.81, 6.8, 3.55], [2.44, 2.5, 13.54], [1.21, 5.7, 10.55], [2.2, 1.41, 5.66], [11.21, 9.14, 11.04], [9.58, 1.98, 2.49], [6.79, 10.83, 3.17], [4.74, 8.99, 9.85], [9.22, 2.41, 12.89], [2.01, 4.15, 3.1], [10.59, 11.83, 2.76], [0.31, 10.88, 2.6], [5.27, 13.22, 5.83], [13.26, 1.22, 2.55]]}}, "density": {"method": "The volume that VASP's r²SCAN+rVV10 gave after the learned potential's quench.", "known_error": "It was about 4% under the measured density in 32 chalcogenide glasses and films.", "g_per_cm3": 5.43}, "thermal_conductivity": {"method": "Calculated by the harmonic theory of Allen and Feldman, in r²SCAN+rVV10 without spin, by our plane-wave PAW DFT code. That relaxed the cell's atoms again at its volume, to 0.003 eV/Å, and found its force constants by perturbation theory, at 300 eV and Γ. They were interpolated to 4×4×4 wavevectors. The long-ranged forces of the Born charges are left out in this cell, where the filled and empty levels at that k-point, which may be a defect's, lie within 0.5 eV, and the levels there are smeared by 0.05 eV. A mode's diffusivity sums its couplings to the others by the heat flux, and we gave that sum's delta function a Gaussian's standard deviation of 0.4 meV, which is four spacings of the lower half of the modes. The modes have Bose–Einstein statistics, and the structure is frozen at every temperature. Anharmonicity, the long free paths of sound waves, any electrons' heat and a film's interfaces are left out.", "known_error": "It usually reads low, and it failed its check on changes. For about 35 chalcogenide glasses and films at room temperature, it gave a median of about 0.75 of the measured value, and 0.6 to 1.15 for eight in ten. Most bulk selenides read about 0.7, as did Ge₂Sb₂Te₅, the best-measured film, while one laboratory's films and two Te-rich glasses mostly read high. It followed the changes among bulk Ge–Ga–Se glasses, but among like tellurides it did worse than assuming none. Other temperatures are unchecked, and many such glasses soften or crystallise below 600 K.", "cautions": ["Some of these results are doubtful; see the notes after them."], "at_300_k_w_per_m_k": 0.206, "along_x_y_and_z_at_300_k_w_per_m_k": [0.198, 0.191, 0.23], "by_temperature_w_per_m_k": {"100 K": 0.184, "150 K": 0.197, "200 K": 0.202, "250 K": 0.205, "300 K": 0.206, "400 K": 0.208, "500 K": 0.208, "600 K": 0.209}, "notes_on_the_results": {"cautions": ["In this cell, some interpolated modes away from Γ are imaginary, and are left out."]}}, "run_times": ["r²SCAN+rVV10 relaxation, perturbation theory and Allen–Feldman sums in our DFT code (96 atoms): 829 s on 16 vCPUs (AMD EPYC)."]}